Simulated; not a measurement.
{"formula": "Mg2Al2S5", "space_group": "P-3m1", "property": "Seebeck coefficient against doping and temperature", "of": {"carriers": "holes"}, "method": {"name": "Boltzmann equation at a constant relaxation time, on r²SCAN's bands with spin–orbit coupling and without rVV10", "program": "The DFT code and BoltzTraP2 26.3.1", "known_error": "In our only tests with gaps over 1 eV in r²SCAN, on three oxides and TiCoSb, whose gaps reach 2.2 eV, it fell short of all 14 measured coefficients, typically by a third. Our checks add no k-points between the lines that a note describes, so a value can occasionally be off by several times what they show, above all where many bands cross near an edge, as in a supercell."}, "notes": ["Each mass is that of one parabolic band with as many holes and the same conductivity or Seebeck coefficient.", "While one sign of carrier conducts, the coefficient depends on how the relaxation time changes with energy, and not on its length. The second set of values has scattering in proportion to the density of states, which in doped crystals missed measurements by more, nearly always falling short, and sometimes had the wrong sign.", "The highest power factor is sought among the dopings of 10¹⁷ to 10²¹ per cm³ that give the coefficient the carriers' own sign, and leave the Fermi level within 0.5 eV of the gap.", "Doping only moves the Fermi level in the static crystal's bands, which is crude at 10²¹ per cm³. Phonon drag and polarons are left out, and whether the crystal can be so doped or so heated isn't calculated.", "The remaining notes are on the crystal's structure and ground state.", "The gap in r²SCAN+rVV10 is typically 20 to 30% too narrow, by our tests."], "caution": "Some of these results are doubtful; see the notes after them.", "structure": {"cell": {"a": 3.683, "c": 15.205}, "sites": [["Mg", "2d", "1/3", "2/3", 0.0992], ["Al", "2d", "1/3", "2/3", 0.6692], ["S", "1a", 0, 0, 0], ["S", "2d", "1/3", "2/3", 0.3934], ["S", "2d", "1/3", "2/3", 0.811]], "relaxed_in": "r²SCAN+rVV10", "starting_structure": "a calculated one, made by putting other elements into a structure from the Materials Project or the Crystallography Open Database and relaxing it with the learned potential PET-OMat"}, "values": {"net_doping_per_cm3": [1e+18, 1e+19, 1e+20, 1e+21], "seebeck_coefficient_microvolt_per_K": {"300 K": [615, 418, 237, 58], "600 K": [700, 502, 304, 108], "900 K": [740, 541, 343, 149]}, "seebeck_coefficient_with_scattering_by_density_of_states_microvolt_per_K": {"300 K": [565, 370, 204, 46], "600 K": [673, 475, 280, 79], "900 K": [705, 506, 308, 105]}, "seebeck_coefficient_by_axis_microvolt_per_K": {"a": {"300 K": [615, 418, 237, 58], "600 K": [700, 502, 304, 108], "900 K": [740, 541, 343, 149]}, "c": {"300 K": [null, null, null, null], "600 K": [null, null, null, null], "900 K": [null, null, null, null]}}, "conductivity_over_relaxation_time_1e18_per_ohm_m_s": {"300 K": [0.011, 0.11, 1.1, 15], "600 K": [0.012, 0.12, 1.3, 14], "900 K": [0.013, 0.13, 1.3, 14]}, "conductivity_over_relaxation_time_by_axis_1e18_per_ohm_m_s": {"a": {"300 K": [0.017, 0.17, 1.6, 22], "600 K": [0.019, 0.19, 1.9, 22], "900 K": [0.02, 0.2, 2.0, 21]}, "c": {"300 K": [null, null, null, null], "600 K": [null, null, null, null], "900 K": [null, null, null, null]}}, "fermi_level_below_the_valence_band_top_eV": {"300 K": [-0.12, -0.06, 0.01, 0.16], "600 K": [-0.29, -0.17, -0.04, 0.15], "900 K": [-0.48, -0.3, -0.11, 0.13]}, "conductivity_mass_in_electron_masses": {"300 K": [2.5, 2.5, 2.6, 1.9], "600 K": [2.3, 2.3, 2.2, 2.0], "900 K": [2.1, 2.1, 2.1, 2.0]}, "seebeck_mass_in_electron_masses": {"300 K": [2.6, 2.6, 2.8, 2.0], "600 K": [2.5, 2.5, 2.5, 2.0], "900 K": [2.2, 2.2, 2.2, 2.0]}, "highest_power_factor_over_relaxation_time_1e10_W_per_m_K2_s": {"300 K": 8.8, "600 K": 19, "900 K": 31}, "doping_at_that_power_factor_per_cm3": {"300 K": 4e+20, "600 K": 5e+20, "900 K": 1e+21}, "seebeck_coefficient_at_that_power_factor_microvolt_per_K": {"300 K": 138, "600 K": 162, "900 K": 152}, "gap_of_these_bands_eV": 2.44}, "ground_state": {"method": "r²SCAN+rVV10", "program": "dft", "energy_above_hull_meV_per_atom": 29, "magnetic_order": "none"}, "notes_on_the_results": {"notes": ["The bands have a gap of 2.44 eV, against a gap of 2.47 eV without spin–orbit coupling.", "The sums count the calculated bands' states within 1.2 eV of the band edges, with BoltzTraP2's limit on the Fermi function's argument (fd._FD_XMAX) set to 60. For the second set, our script finds the mean squared velocity at each energy in bins of 0.005 meV, on up to eight randomly shifted k-meshes.", "BoltzTraP2 interpolated the bands from 246 k-points that symmetry leaves distinct, and misses further points near the edges by about 4 meV. The crystal's lattice planes lie up to 15.2 Å apart, so each k-point near a band edge was put on a line of 12 across the zone, at right angles to those planes. As a check, the sums were repeated with lines of half as many, and with a Fourier series that is smoother from one line to the next, each time with other random shifts. That changes the given tables of Seebeck coefficients and conductivities by 5% or less, with a coefficient's size taken as at least 86 μV/K and at most 500. Any that it changes by over 5%, or doesn't give, is null, as is an axis's coefficient wherever its conductivity is. So is any mass or power factor that rests on one, or itself changes by over 10%, or whose best doping isn't settled.", "The values without an axis are for grains of all orientations side by side. It can conduct under 5% as well along c as it does at best, so the coefficient there is of little use."]}, "run_times": {"this_property": ["r²SCAN single point, 2 runs (9 atoms): 6 s (300 k-points) and 8 s (72 k-points) on 4 vCPUs (AMD EPYC).", "r²SCAN single point with band energies, 2 runs (9 atoms, 72 k-points): 7 s (bands at 26 k-points) and 11 s (bands at 74 k-points) on 4 vCPUs (AMD EPYC).", "r²SCAN+SOC single point with band energies, 3 runs (9 atoms, 72 k-points): from 6 s (bands at 36 k-points) to 13 s (bands at 83 k-points) on 16 vCPUs (Intel Xeon), summing to 28 s.", "r²SCAN+SOC single point with band energies (9 atoms, 72 k-points, bands at 104 k-points): 79 s on 4 vCPUs (Intel Xeon).", "BoltzTraP2, band interpolation and Boltzmann transport, 3 runs (9 atoms, 10 bands): from 26 s (246 irreducible k-points) to 30 s (168 irreducible k-points) on 4 vCPUs (AMD EPYC), summing to 86 s.", "Together these used 21 vCPU-minutes."]}}